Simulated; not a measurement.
{"formula": "Zr4C2As", "space_group": "Cmcm", "property": "Bader charges", "method": {"name": "r²SCAN, with Bader's analysis of an all-electron density by linearised augmented plane waves (LAPW), on the structure that was relaxed by PAW", "program": "The DFT code, after a first analysis in the DFT code", "known_error": "LAPW is used since a first analysis by PAW showed a very flat density between the atoms. There a small change of the density can create, remove or multiply the electrons outside the atoms, and the DFT code warns that even a small error or strain can change an atom's charge by over 1 e. We give no figure for LAPW's own error, and these values are for one functional, one volume and one k-mesh, and for its default basis. A larger basis can still change or remove a faint maximum."}, "notes": ["Sites are numbered by element in the order of the structure's list, and are given only where an element's atoms differ by 0.05 e or more.", "A Bader charge is not an oxidation state: in a salt it's usually smaller, and in an alloy it also counts how the atoms share the space.", "Our own script averages the atoms' charges, and gives any maximum of the density on a bond between two like atoms of a non-metal or metalloid to those atoms.", "Electrons between the atoms, as in an electride, count as an atom's unless the density has a maximum there."], "structure": {"cell": {"a": 3.475, "b": 11.195, "c": 11.707}, "sites": [["Zr", "4a", 0, 0, 0], ["Zr", "4c", 0, 0.4277, 0.25], ["Zr", "8f", 0, 0.2644, 0.6074], ["C", "8f", 0, 0.3641, 0.0628], ["As", "4c", 0, 0.1079, 0.25]], "relaxed_in": "r²SCAN", "starting_structure": "a calculated one from the Alexandria database"}, "values": {"mean_charges_e": {"Zr": 1.55, "C": -2.2, "As": -1.79}, "charges_of_unlike_sites_e": {"Zr1": 1.75, "Zr2": 1.34, "Zr3": 1.56}, "mean_basin_volumes_Å3": {"Zr": 14.4, "C": 15.5, "As": 25.3}, "electrons_outside_the_atoms_per_formula_unit": 0.02}, "ground_state": {"method": "r²SCAN", "program": "dft", "energy_above_hull_meV_per_atom": 42, "magnetic_order": "none"}, "notes_on_the_results": {"notes": ["The density has maxima away from the nuclei, whose 0.02 electrons per formula unit belong to no atom.", "Those maxima are faint: on the way to a nearby nucleus the density falls by at most 0.01%. The charges of a formula unit's atoms add up to the electrons outside the atoms, and so depend on them too.", "A run by PAW on the same build, with a cutoff of 700 eV, has 0.03 electrons per formula unit outside the atoms, and the same charges within 0.01 e."]}, "run_times": {"this_property": ["r²SCAN single point with Bader charges (14 atoms, 450 k-points): 23 s on 16 vCPUs (AMD EPYC).", "r²SCAN all-electron LAPW single point with Bader charges (14 atoms, 450 k-points): 7.4 min on 4 vCPUs (Intel Xeon).", "r²SCAN single point with Bader charges (14 atoms, 450 k-points, 700 eV cutoff): 58 s on 4 vCPUs (Intel Xeon).", "Together these used 40 vCPU-minutes."]}}